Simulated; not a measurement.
{"formula": "LaIn2Bi2", "space_group": "Cmcm", "property": "electric field gradients and quadrupole couplings", "method": {"name": "r²SCAN+rVV10", "program": "dft", "known_error": "In our tests on 74 crystals, 83 quadrupole couplings of various elements lay typically 10% from the measured ones, and within 25% four times in five, though small ones can be far off."}, "notes": ["The gradients are for atoms at rest. Vzz is the tensor's principal value of largest size. A coupling is the size of eQVzz/h, for the isotope's tabulated quadrupole moment Q (Stone, IAEA, INDC(NDS)-0833, 2021, and for Bi arXiv:2503.19488). A site's number counts its element's sites in the structure's order. The gradients are calculated with harder PAW data than usual, which can change the gradients at elements other than Bi by about a tenth.", "Spin–orbit coupling is left out, which can move the gradients at and beside In and Bi. In our tests it moved some heavy elements' by next to nothing, and Bi's in Bi₂Se₃ by over half.", "At La, In1 and In2, a coarser mesh of k-points may change the gradient by up to a quarter, or by 0.04 × 10²¹ V/m² where it is small."], "caution": "Some of these results are doubtful; see the notes after them.", "structure": {"cell": {"a": 4.678, "b": 27.748, "c": 4.55}, "sites": [["La", "4c", 0, 0.1559, 0.25], ["In", "4c", 0, 0.5442, 0.25], ["In", "4c", 0, 0.957, 0.25], ["Bi", "4c", 0, 0.3679, 0.25], ["Bi", "4c", 0, 0.7498, 0.25]], "relaxed_in": "r²SCAN+rVV10", "starting_structure": "a calculated one from the Alexandria database"}, "values": {"sites": {"La": {"Vzz_1e21_V_per_m2": 5.13, "asymmetry": 0.25, "isotope": "139La", "quadrupole_coupling_size_MHz": 25.6, "highest_NQR_line_MHz": 5.44}, "In1": {"Vzz_1e21_V_per_m2": -2.55, "asymmetry": 0.94, "isotope": "115In", "quadrupole_coupling_size_MHz": 47.7, "highest_NQR_line_MHz": 7.34}, "In2": {"Vzz_1e21_V_per_m2": -4.28, "asymmetry": 0.6, "isotope": "115In", "quadrupole_coupling_size_MHz": 80.0, "highest_NQR_line_MHz": 12.9}, "Bi1": {"Vzz_1e21_V_per_m2": 75.2, "asymmetry": 0.2, "Vzz_axis": "along b", "isotope": "209Bi", "quadrupole_coupling_size_MHz": 767, "highest_NQR_line_MHz": 127}, "Bi2": {"Vzz_1e21_V_per_m2": -68.6, "asymmetry": 0.08, "Vzz_axis": "along b", "isotope": "209Bi", "quadrupole_coupling_size_MHz": 700, "highest_NQR_line_MHz": 117}}}, "ground_state": {"method": "r²SCAN+rVV10", "program": "dft", "energy_above_hull_meV_per_atom": 23, "magnetic_order": "none"}, "notes_on_the_results": {"notes": ["By Löwdin's projections, Bi1's p orbital along the axis of Vzz holds 0.97 electrons, and the two across it 1.21 each on average; Bi2's p orbital along the axis of Vzz holds 1.29 electrons, and the two across it 1.00 each on average. These counts move charge from anions to cations, so they compare only between sites with like neighbours, and to about 0.03 electron. In our tests such counts followed large changes of a gradient, but not always those of about 10%.", "Where the asymmetry is near 1, Vzz's sign and axis say little."]}, "run_times": {"this_property": ["r²SCAN+rVV10 single point with electric field gradients, 2 runs (10 atoms, 800 eV cutoff): 58 s (630 k-points) and 2.6 min (1,456 k-points) on 16 vCPUs (AMD EPYC).", "r²SCAN+rVV10 single point (10 atoms, 288 k-points): 21 s on 16 vCPUs (AMD EPYC).", "Together these used 63 vCPU-minutes."]}}